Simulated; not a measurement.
{"title": "Diffusion of Cd through IrSi, by Si vacancies", "series": ["Cd in silicides, on a non-metal's site", "Guests in IrSi, on the Si site"], "method": "Plane-wave PAW DFT in our DFT code, in a neutral periodic cell of the ideal crystal, of fixed size, at 0 K, with no zero-point energy or spin–orbit coupling. The learned potential PET-OMat-S 1.0 proposed starting structures, and gives none of the values. r²SCAN relaxed them with quicker settings: a 2×2×2 k-mesh, a smearing of 0.2 eV, coarser grids, larger cores for a host's late metals, and plane waves that fade out around 390 eV. r²SCAN's energies are single points at those structures, on a 6×6×5 mesh (interpolated from a coarser one) with that cutoff at 570 eV and a search for lower electronic and magnetic states, and are extrapolated from a smearing of 0.1 eV to none. PBEsol, RPBE and optB86b-vdW gave single points on the coarse mesh, with spin only where r²SCAN has moments and with those structures stretched to each one's own lattice, and take r²SCAN's correction for the mesh.", "search": "The potential found 20 forms and tried 83 paths between them. r²SCAN then made 16 relaxations, screened the saddles that could matter by single points, and made 9 climbing-image elastic bands, from bent starts. No saddle's vibrations were calculated. The search allows one vacancy, within 4.9 Å of the guest, and at most one host atom on a wrong site, so it leaves out clusters of vacancies. This is diffusion through the perfect lattice, while in a real film grain boundaries are often much faster.", "definitions": "The migration barrier is the highest saddle of the lowest path found on which the guest can travel without end, over the defect's lowest form. The pair has to travel as a whole, so the vacancy must also get round the guest, or leave it and come back. A binding energy is positive where the two attract. The activation energies are the highest saddle over the lone guest on its site, with and without the cost of making the vacancy, and hold at low temperature while few guests are paired. But where a vacancy costs less than the binding energy, most guests on these sites are paired in equilibrium, so the one with equilibrium vacancies counts from the pair, and equals the migration barrier. Clusters aren't allowed for. A guest that prefers another sort of site has to pay that difference too. A removed host atom goes to a reservoir at either of two limits. Each is where the host meets that pure element (face-centred cubic Ir; diamond-cubic Si) or, if that comes first, where the other element's vacancies cost nothing. Each method has its own limits, which are named as in r²SCAN. These are outer bounds, which ignore antisites, the host's other compounds and any that the guest would form. A relaxation volume is by how much the defect would swell the crystal at a fixed shape (which the bulk modulus also assumes), and directions are on the conventional cell's three axes.", "known_errors": "Against measurements, the main method's activation energies with equilibrium vacancies, taken at a pure element's chemical potential or midway between the two and not at these records' narrower limits, were 51% off on average (2.25 eV, and at worst 101% too high, for Mo in MoSi₂) for 10 cases in TiC, ZrC, NbC, NiAl, MoSi₂, TiSi₂, CoSi₂ and TiN, and 9 were too high. That misses our mark for the values. The other functionals erred alike. The cell's size and the search's limits explain a part. The rest, which wasn't tested, is probably that real samples are off stoichiometry, and diffuse by clusters of defects or along boundaries. So diffusion in a real film may be many decades faster. The barrier wasn't checked apart from the other terms. In tests, a final mesh 1.6 times as dense moved 9 barriers by 0.01 eV on average (0.4% of their size, and 0.03 eV at most), and 21 vacancies' formation energies by 0.03 eV on average (1.4% of their size, and 0.13 eV at most). Cells of twice the size moved 14 barriers by 0.09 eV on average (3.0% of their size, and 0.39 eV at most), and 12 vacancies' formation energies by 0.07 eV on average (2.3% of their size, and 0.29 eV at most). VASP in our DFT code's place moved 7 barriers by 0.01 eV on average (0.3% of their size, and 0.02 eV at most), and 4 vacancies' formation energies by 0.01 eV on average (0.3% of their size, and 0.02 eV at most). The search can miss a lower path or form. Of 53 routes that a test searched again, twice as hard and with other potentials, 4 ended with a saddle or a resting form over 0.1 eV lower, and 2 with one that much higher, by up to 23% of the barrier. Binding energies are less sure in proportion. The denser mesh moved 7 of them by 0.03 eV on average (9% of their size, and 0.06 eV at most), and the larger cells moved 10 by 0.04 eV (10%, and 0.14 eV at most).", "doubts": ["Some of these results are doubtful; see the notes after them."], "host": {"name": "IrSi", "structure": "MnP type", "space_group": "Pnma (62)", "r²SCAN lattice constants, Å": [5.54, 3.259, 6.265], "r²SCAN bulk modulus, GPa": 242, "supercell": "96 sites, at least 11.61 Å from their images", "formation energy, eV per atom": {"r²SCAN": -0.73, "PBEsol": -0.73, "RPBE": -0.66, "optB86b-vdW": -0.65}, "r²SCAN mean Bader charges, e": {"Ir": -1.32, "Si": 1.32}, "r²SCAN chemical potentials, in eV from the pure elements'": {"Ir-rich": {"Ir": 0.0, "Si": -1.46}, "Si-rich": {"Ir": -1.46, "Si": 0.0}}}, "values": {"migration barrier, eV": {"r²SCAN": 1.44, "PBEsol": 1.4, "RPBE": 1.37, "optB86b-vdW": 1.39}, "vacancy's formation energy, eV": {"against pure Si": {"PBEsol": 3.62, "RPBE": 3.24, "optB86b-vdW": 3.47}, "Ir-rich": {"PBEsol": 2.17, "RPBE": 1.91, "optB86b-vdW": 2.17}, "Si-rich": {"PBEsol": 3.62, "RPBE": 3.24, "optB86b-vdW": 3.47}}, "activation energy with equilibrium vacancies, eV": {"Ir-rich": {"PBEsol": 3.2, "RPBE": 2.78, "optB86b-vdW": 3.12}, "Si-rich": {"r²SCAN": 4.45, "PBEsol": 4.66, "RPBE": 4.11, "optB86b-vdW": 4.41}}, "binding energy of the lowest pair, eV": {"r²SCAN": 0.51, "PBEsol": 0.37, "RPBE": 0.5, "optB86b-vdW": 0.44}, "activation energy at a fixed concentration of vacancies, eV": {"r²SCAN": 0.93, "PBEsol": 1.03, "RPBE": 0.87, "optB86b-vdW": 0.95}, "r²SCAN binding energy of a pair 4.87 Å apart, partly with the quicker settings, eV": 0.13, "the path's highest hop that moves the guest": {"in which": "the guest moves 2.34 Å", "its top over the lowest pair, eV": {"r²SCAN": 0.44, "PBEsol": 0.4, "RPBE": 0.36, "optB86b-vdW": 0.4}}, "directions": "That barrier is for travel along [0 1 0] or any equivalent. A vacancy that goes further than 4.9 Å from the guest wasn't tried, and might open more directions at that barrier.", "migration barrier within the (0 0 1) plane or any equivalent (an upper bound), eV": {"r²SCAN": 2.16, "PBEsol": 2.28, "RPBE": 1.93, "optB86b-vdW": 2.04}, "migration barrier in all three dimensions (an upper bound), eV": {"r²SCAN": 2.43, "PBEsol": 2.44, "RPBE": 2.21, "optB86b-vdW": 2.25}}, "rates": {"about": "Each is log₁₀ of a rate in s⁻¹, as ν exp(−E/kT) with that functional's energy. ν is 9.3 THz, the frequency in a sine-shaped well of the limiting hop's r²SCAN height, length and mass. That leaves out the entropy and the number of equivalent hops, which can add two or more decades, and an error of 0.1 eV is 0.75 decades at 400 °C.", "one pair's passages over the highest saddle": {"100 °C": {"r²SCAN": -6.5, "PBEsol": -6.0, "RPBE": -5.6, "optB86b-vdW": -5.8}, "400 °C": {"r²SCAN": 2.2, "PBEsol": 2.5, "RPBE": 2.7, "optB86b-vdW": 2.6}, "800 °C": {"r²SCAN": 6.2, "PBEsol": 6.4, "RPBE": 6.5, "optB86b-vdW": 6.4}}}, "the lowest form, in r²SCAN": {"form": "The guest is on a site of Si, 0.21 Å from its centre. Empty site: Si (2.5 Å from the guest).", "guest's nearest atoms' distances, Å": {"Ir": [2.64, 2.68, 2.69, 2.69, 2.7, 2.87], "Si": [2.69, 2.97, 3.41, 3.41]}, "guest's Bader charge, e": 0.48, "guest's Bader volume, Å³": 15.4, "guest's moment, μB": 0.0, "relaxation volume, Å³": 3.9, "atoms around the guest (x y z from it, Å)": "Ir -0.93 -1.74 1.75; Ir 1.96 0.22 -1.81; Si -1.91 1.72 -0.78; Ir -0.88 0.30 -2.52; Ir -0.99 1.98 1.53; Ir 1.88 -1.66 1.00; Ir 1.87 1.97 0.93; Si 0.05 -2.97 -0.04; Si 0.13 3.41 -0.03; Si -2.53 0.13 2.29"}, "the highest saddle, in r²SCAN": {"on a hop in which": "an atom of Si moves 1.67 Å", "that atom's nearest atoms' distances, Å": {"Ir": [2.32, 2.38, 2.45, 2.51, 2.73], "Cd": [2.45], "Si": [2.78]}, "guest's nearest atoms' distances, Å": {"Si": [2.45, 3.04], "Ir": [2.58, 2.6, 2.67, 2.68, 2.73, 2.77]}, "guest's Bader charge, e": 0.41, "guest's Bader volume, Å³": 14.5, "guest's moment, μB": 0.0, "relaxation volume, Å³": 7.0, "atoms around the guest (x y z from it, Å)": "Si -2.36 0.56 -0.34; Ir 1.69 0.13 -1.94; Ir 1.60 -1.81 0.95; Ir 1.58 1.95 0.91; Ir -1.24 -1.71 1.64; Ir -1.29 1.85 1.53; Ir -1.23 0.14 -2.48; Si -0.26 -3.03 -0.11; Si -0.25 3.24 -0.13; Si 2.48 0.08 2.21"}, "path": {"about": "Energies here are r²SCAN's with the quicker settings, over form A, which is the lowest with the final ones. These hops can be repeated without end, and each round advances the guest by 1.63 Å along [0 1 0] on average.", "forms": {"A": {"energy, eV": 0.0, "form": "The guest is on a site of Si, 0.21 Å from its centre. Empty site: Si (2.5 Å from the guest)."}, "B": {"energy, eV": 1.36, "form": "The guest is on a site of Si, 0.27 Å from its centre. Empty or shared sites: Si (2.9 Å from the guest), Si (2.9 Å from the guest). An atom of Si (2.4 Å from the guest) lies off the sites, 2.33 Å from an atom of Ir."}}, "hops": [{"from": "A", "to": "B", "in which": "an atom of Si moves 1.67 Å", "top, eV": 1.41}, {"from": "B", "to": "A", "in which": "an atom of Si moves 1.67 Å", "top, eV": 1.41}, {"from": "A", "to": "A", "in which": "the guest moves 2.34 Å", "top, eV": 0.48}]}, "notes_on_the_results": {"doubts": ["A host atom's hop limits the path, and atoms can take wrong sites well under its top. Cycles with two host atoms on wrong sites weren't tried, so the barrier is an upper bound."]}, "run_times": ["r²SCAN relaxation of the perfect supercell, in our DFT code (96 atoms): 40 s on 16 vCPUs (AMD EPYC).", "r²SCAN single points at the full cutoff, on the fine mesh with a search for lower electronic states, and on the coarse mesh, in our DFT code, 10 runs (95 to 96 atoms): 30 to 62 s each on one H100.", "single points in PBEsol, RPBE, optB86b-vdW, in our DFT code, 4 runs (95 to 96 atoms): 10 to 34 s each on one H100.", "relaxations of a reference crystal or molecule in each functional, in our DFT code, 8 runs (1 to 8 atoms): 8 to 105 s each on 8 vCPUs (AMD EPYC, AMD EPYC 9755).", "a search for forms and paths with the learned potential PET-OMat-S 1.0, which only proposes structures (95 atoms): 631 s on 8 vCPUs (AMD EPYC).", "a stretch of the search for the lowest path, which is many r²SCAN relaxations and elastic bands, in our DFT code (95 atoms): 143 s on one H100.", "a search for single sites' forms with the learned potential PET-OMat-S 1.0, which only proposes structures, 2 runs (95 to 96 atoms): 50 to 325 s each on 4 vCPUs (AMD EPYC).", "r²SCAN relaxations of one site, in our DFT code, 2 runs (95 to 96 atoms): 69 to 155 s each on 8 vCPUs (AMD EPYC, AMD EPYC 9755)."]}